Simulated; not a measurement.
{"formula": "Sc5Pb3", "space_group": "P6_3/mcm", "property": "relaxed structure and ground state", "method": {"name": "r²SCAN+rVV10", "program": "dft", "spin_orbit_shift_from": {"band gap": "r²SCAN+rVV10+SOC", "formation energy": "r²SCAN+rVV10+SOC"}, "in_general": "The crystal is relaxed with density functional theory in a plane-wave PAW code, using r²SCAN+rVV10, with spin. That is r²SCAN, a meta-GGA functional, with the nonlocal rVV10 term for dispersion forces. DFT starts from a learned potential's guess (PET-MAD or PET-OMat) where that lies near the starting structure, and from the starting structure too where the guess goes far. A few collinear magnetic orders are tried wherever a moment survives, and the relaxation keeps the starting symmetry unless such an order lowers it. All this is at 0 K, for perfectly ordered crystals, without zero-point energy, spin–orbit coupling or a Hubbard U."}, "caution": "Some of these results are doubtful; see the notes after them.", "structure": {"cell": {"a": 8.48, "c": 6.155}, "sites": [["Sc", "4d", "1/3", "2/3", 0], ["Sc", "6g", 0.236, 0, 0.25], ["Pb", "6g", 0.607, 0, 0.25]], "relaxed_in": "r²SCAN+rVV10", "starting_structure": "a measured one from the Crystallography Open Database", "before_relaxation": {"space_group": "P6_3/mcm", "cell": {"a": 8.467, "c": 6.158}, "sites": [["Sc", "4d", "1/3", "2/3", 0], ["Sc", "6g", 0.24, 0, 0.25], ["Pb", "6g", 0.606, 0, 0.25]]}}, "values": {"volume_Å3_per_atom": 23.96, "density_g_per_cm3": 7.33, "formation_energy_eV_per_atom": -0.612, "cohesive_energy_eV_per_atom": 4.41, "band_gap_eV": 0.0, "formation_energy_with_spin_orbit_eV_per_atom": -0.63, "band_gap_with_spin_orbit_eV": 0.0, "magnetic_order": "none"}, "measured": ["Measured at an unlisted temperature: a = 8.467 Å and c = 6.158 Å (Jeitschko and Parthé, Acta Crystallographica 19, 275, 1965; COD 2310215). The relaxed volume is 0.3% larger. In the measured cell, the relaxed fractional coordinates put every atom within 0.04 Å of its measured place."], "notes_on_the_results": {"notes": ["Relaxed Sc₅Pb₃: space group P6_3/mcm, 16 atoms in the primitive cell, 23.96 Å³ per atom, 7.33 g/cm³", "Neighbours: Sc1 has 6 Pb at 3.03 Å and 8 Sc (2 at 3.08 and 6 at 3.66 Å). Sc2 has 5 Pb (2 at 2.91, 1 at 3.15 and 2 at 3.35 Å) and 10 Sc (2 at 3.47, 4 at 3.66 and 4 at 3.67 Å). Pb has 9 Sc at 2.91 to 3.35 Å and 2 Pb at 3.57 Å.", "Formation energy: −0.612 eV per atom, from hcp Sc (space group P6_3/mmc, ferromagnetic in r²SCAN+rVV10, unlike the real metal; the moments lower it by about 40 meV per atom) and fcc Pb (space group Fm-3m).", "Magnetism: undecided, since the lowest states are too close to rank with confidence. One has a net moment of 0.4 μB per formula unit, and the results here are for another, which has no moments.", "This is the lowest state found from eight collinear starts. On the structure relaxed from parallel spins, rougher runs with fewer k-points give the states these energies in meV per Sc: parallel, −0.5; no moments, 0. With the full k-points, and relaxed only where that promised a gain, this state lies 0.8 meV per Sc below parallel spins.", "Band gap (r²SCAN+rVV10): none, so it is a metal. The density of states at the Fermi level, averaged over about 0.1 eV, is 0.62 per eV per atom.", "In r²SCAN+rVV10 it is a metal with spin–orbit coupling and without it. The coupling hardly changes the density of states at the Fermi level.", "In r²SCAN+rVV10 the coupling lowers the formation energy by 0.018 eV per atom, to −0.630."]}, "run_times": {"this_calculation": ["The learned potential PET-MAD, first guess at the structure, which DFT may not use (16 atoms): 13 s on 4 vCPUs (AMD EPYC).", "r²SCAN+rVV10 single point, 2 runs (16 atoms): 10 s (150 k-points, light settings) and 24 s (36 k-points, spin-polarised) on 4 vCPUs (AMD EPYC).", "r²SCAN+rVV10 single point, 9 runs: from 6 s (16 atoms, 288 k-points) to 12 min (32 atoms, 108 k-points, spin-polarised, light settings) on 16 vCPUs, summing to 15 min.", "r²SCAN+rVV10 relaxation (16 atoms, 150 k-points, 5 steps): 21 s on 16 vCPUs (Intel Xeon).", "r²SCAN+rVV10 single point, 2 runs (16 atoms, spin-polarised): 44 s (150 k-points, light settings) and 45 s (288 k-points) on 16 vCPUs (AMD EPYC).", "r²SCAN+rVV10 single point with band energies (16 atoms, 175 k-points, bands at 78 k-points): 13 s on 16 vCPUs (AMD EPYC).", "r²SCAN+rVV10 single point with density of states (16 atoms, 80 k-points, 640-point k-mesh for the density of states): 8 s on 16 vCPUs (AMD EPYC).", "r²SCAN+rVV10+SOC single point with density of states (16 atoms, 80 k-points, 640-point k-mesh for the density of states): 26 s on 16 vCPUs (AMD EPYC).", "Together these used 4.8 vCPU-hours."]}}